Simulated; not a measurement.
{"formula": "RbAuPo2", "space_group": "P4/mbm", "property": "Bader charges", "method": {"name": "r²SCAN+rVV10, with Bader's analysis of the density", "program": "our DFT code", "known_error": "In our tests on over 100 crystals, our DFT code's and VASP's mean charges of an element differed by 0.01 e in the median, and by about 0.3 e at most, in perchlorates, where our DFT code's match a calculation with all the electrons."}, "notes": ["A Bader charge is not an oxidation state: in a salt it's usually smaller, and in an alloy it also counts how the atoms share the space.", "Our own script averages the atoms' charges, and gives any maximum of the density on a bond between two like atoms of a non-metal or metalloid to those atoms.", "The values leave out spin–orbit coupling.", "The remaining notes are on the crystal's structure and ground state.", "Nearly all the compounds of Po from which the hull is built are copies of like elements' compounds, so a missing competing phase is likelier than usual.", "Without spin–orbit coupling, the gap in r²SCAN+rVV10 of a compound of Pb, Bi or Po can be far wider than the real one, as it is in PbTe and Bi₂Te₃.", "With spin–orbit coupling a gap in r²SCAN+rVV10 is usually too narrow, so it needn't be nearer the real one than the gap without."], "values": {"mean_charges_e": {"Rb": 0.76, "Au": -0.39, "Po": -0.19}, "mean_basin_volumes_Å3": {"Rb": 28.5, "Au": 30.1, "Po": 44.0}}, "structure": {"cell": {"a": 8.412, "c": 4.142}, "sites": [["Rb", "2a", 0, 0, 0], ["Au", "2d", 0, 0.5, 0], ["Po", "4h", 0.1541, 0.6541, 0.5]], "relaxed_in": "r²SCAN+rVV10", "starting_structure": "a guess, made by putting other elements into another crystal's structure, with its cell estimated from like compounds, by learned potentials and a fit to DFT's volumes"}, "ground_state": {"method": "r²SCAN+rVV10", "program": "our DFT code", "energy_above_hull_meV_per_atom": 42, "magnetic_order": "none"}, "notes_on_the_results": {"notes": ["The remaining notes are on the crystal's structure and ground state.", "Spin–orbit coupling takes the ground state's density of states at the Fermi level from 0.00 to 0.17 per eV per atom."]}, "run_times": {"this_property": ["Our DFT code, r²SCAN+rVV10 single point with Bader charges (8 atoms, 160 k-points): 44 s on 4 vCPUs (Intel Xeon)."]}}